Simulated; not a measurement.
{"formula": "ZnVF6", "space_group": "C2/m", "property": "orbital make-up of the electronic states", "method": {"name": "r²SCAN+U (U = 1 eV on V), with Löwdin's projections of the states", "program": "our DFT code", "known_error": "In our tests on eleven compounds of Cr to Ni, VASP's U, which acts on other orbitals than our DFT code's, gave the d states 1 to 9 points more of the valence edge, in one made the lowest empty state another band's, and moved the d states' centre up by up to 0.4 eV and the anion's p down by up to 0.6 in the five where those were compared, while another choice of orbitals often changes a share by 10 to 60% of itself."}, "notes": ["Our DFT code projects the states on free atoms' orbitals, made orthogonal by Löwdin's method, and our own script averages over energy, so counts and shares are approximate.", "A shell's centre is the mean energy of the middle 80% of its filled states, over all its element's atoms, and its marks are the means around their 10% and 90% points. Its count includes its share of the bonds, so a formally empty shell has one too.", "What a shell has below the lowest energy that is counted, as in the 2s bands of N, O and F, is left out, so its count can be short.", "In our tests against measurement (in arXiv:1505.05245 and arXiv:2007.11150), r²SCAN put the d states of Zn and Cd 1.6 to 3.2 eV too high.", "Energies are from the valence-band top, and states are counted down to −12 eV, or −17 for Zn 3d. A shell may have gaps between its marks, so its centre is a mean and needn't be a level. Weight in a distant band can pull a mark far out, and the centre too.", "The U lowers the filled states of the shell that it acts on and raises the empty ones, so these figures depend on its size.", "The shares of the highest filled and the lowest empty state are means over any states that are degenerate with them. Those within 0.3 eV can differ, since a flatter band nearby can outweigh that state.", "The rest of the states lies in shells that aren't named, such as most elements' outer s, or in no orbital, as between the atoms. Most metals' empty p shells aren't projected on, so their neighbours' counts and shares take in part of that weight.", "The remaining notes are on the crystal's structure and ground state.", "In our tests on five chlorides and bromides, the gap in r²SCAN with a U was up to 1.5 eV too narrow. We have tested no fluoride, whose gap may be several eV too narrow.", "r²SCAN+U can choose the wrong magnetic order, or give one to a crystal that really has none.", "A U can give moments to a compound with one d electron that really has none, as it does the metal SrVO₃, and VO₂, whose ions really pair."], "caution": "The crystal's structure or ground state is in some doubt; see the notes after the results.", "values": {"filled_shells": {"Zn 3d": {"electrons_per_atom": 9.9, "centre_eV": -4.24, "lower_mark_eV": -6.1, "upper_mark_eV": -2.4}, "V 3d": {"electrons_per_atom": 2.7, "centre_eV": -4.05, "lower_mark_eV": -6.7, "upper_mark_eV": 0.0}, "F 2p": {"electrons_per_atom": 5.6, "centre_eV": -4.16, "lower_mark_eV": -6.3, "upper_mark_eV": -2.6}}, "shares_within_0.3_eV_of_the_valence_band_top_percent": {"V 3d": 68, "F 2p": 28, "Zn 3d": 1, "the rest": 3}, "shares_within_0.3_eV_of_the_conduction_band_bottom_percent": {"V 3d": 79, "F 2p": 19, "the rest": 2}, "shares_of_the_highest_filled_state_percent": {"V 3d": 67, "F 2p": 30, "Zn 3d": 1, "the rest": 2}, "shares_of_the_lowest_empty_state_percent": {"V 3d": 81, "F 2p": 17, "the rest": 3}, "other_spins_edge_below_the_valence_band_top_eV": 1.93, "other_spins_edge_above_the_conduction_band_bottom_eV": 0.73, "top_and_bottom_have_opposite_spins": false}, "structure": {"cell": {"a": 8.975, "b": 5.497, "c": 5.164, "beta": 124.89}, "sites": [["Zn", "2a", 0, 0, 0], ["V", "2d", 0, 0.5, 0.5], ["F", "4i", 0.2592, 0, 0.1456], ["F", "8j", 0.0549, 0.2604, 0.3198]], "relaxed_in": "r²SCAN+U (U = 1 eV on V)", "starting_structure": "a calculated one from the Alexandria database"}, "ground_state": {"method": "r²SCAN+U", "program": "our DFT code", "energy_above_hull_meV_per_atom": 5, "magnetic_order": "ferromagnetic", "kind_of_order_is_decided_in_this_method": false}, "notes_on_the_results": {"notes": ["The remaining notes are on the crystal's structure and ground state.", "The crystal lies 5 meV per atom above another structure of this formula, one from the Materials Project in space group P-1.", "The magnetic order is undecided, since the lowest states are too close to rank with confidence.", "The electrons with a U may settle in several states, and this is the lowest that a search found in this cell."]}, "run_times": {"this_property": ["Our DFT code, r²SCAN+U single point with density of states (8 atoms, 6×6×6 k-mesh, 13×13×13 k-mesh for the density of states, spin-polarised): 35 s on 16 vCPUs (AMD EPYC)."]}}